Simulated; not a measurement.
{"formula": "Rh2MnAl", "space_group": "Fm-3m", "property": "pair of antisites", "of": {"defect": "Al and Mn on each other's sites", "charge": 0}, "method": {"name": "r²SCAN supercell, relaxed in a fixed cell", "program": "dft", "known_error": "It wasn't checked against measurement; in our tests larger cells changed it by up to 0.52 eV, and may change it by more where the two atoms aren't neighbours or leave their sites."}, "notes": ["Two nearby atoms of unlike elements, from among Al, Mn and Rh, were exchanged in an antiferromagnetic supercell of 56 atoms that repeats every 9.5 Å, and all atoms were relaxed in the fixed cell.", "The remaining notes are on the crystal's structure and ground state.", "r²SCAN can give a metal moments that are too large, or that the real one lacks, and can choose the wrong order."], "structure": {"cell": {"a": 6.013}, "sites": [["Rh", "8c", 0.25, 0.25, 0.25], ["Mn", "4a", 0, 0, 0], ["Al", "4b", 0.5, 0.5, 0.5]], "relaxed_in": "r²SCAN", "starting_structure": "a calculated one from the Materials Project"}, "values": {"energy_to_exchange_two_nearby_atoms_eV": 0.27}, "ground_state": {"method": "r²SCAN", "program": "dft", "energy_above_hull_meV_per_atom": 0, "magnetic_order": "antiferromagnetic"}, "notes_on_the_results": {"notes": ["The cheapest pair is Al–Mn (3.01 Å), whose exchange takes 0.27 eV.", "The mean distance to the atoms that were nearest to each site goes from 2.60 to 2.64 Å with Mn on Al's site (8 Rh) and from 2.60 to 2.57 Å with Al on Mn's site (8 Rh).", "The exchanged atoms' moments: Mn −4.0 μB, against −3.9 on its own site. Each is counted in a sphere whose size follows the atom's shortest bond, so part of a change can come from that. It has a net moment of 0.13 μB.", "A learned potential (PET-OMat) gave DFT its first guess, and found no other low minimum by pushing the atoms around this pair, leaving aside any in which it goes back. Further pairs were relaxed only with that potential, which puts Mn–Rh (2.60 Å), Al–Rh (2.62 Å) and Al–Rh (2.60 Å) higher, though it can misrank them."]}, "run_times": {"this_property": ["The learned potential PET-OMat, relaxations of a supercell with an antisite pair (56 atoms, 4 defect positions): 19 s on 16 vCPUs (AMD EPYC).", "r²SCAN relaxation in a fixed cell, 2 runs (56 atoms, 3×3×3 k-mesh, spin-polarised, 4 steps): 1.8 to 2.2 min each on 16 vCPUs (AMD EPYC).", "r²SCAN single point, 3 runs (spin-polarised): from 12 s (8 atoms, 1,225 k-points) to 6.5 min (56 atoms, 175 k-points) on 16 vCPUs (AMD EPYC), summing to 8.2 min.", "r²SCAN single point (8 atoms, 189 k-points, spin-polarised): 12 s on 4 vCPUs (AMD EPYC).", "Together these used 3.3 vCPU-hours.", "Its runs, timed or not, include those on the perfect crystal."]}}